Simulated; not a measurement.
{"formula": "Pb2Ti4O9F2", "space_group": "C2/m", "property": "band gap", "method": {"name": "HSE06, without phonons or spin–orbit coupling, but for the values that name the coupling", "program": "dft", "known_error": "In our tests on 25 oxides of early transition metals to which it gave 2 to 4 eV, HSE06 missed the measured gap, mostly an edge of absorption, by 0.4 eV on average, and was usually too wide."}, "notes": ["HSE06's band edges were sought on its k-mesh, at points where the ground state's bands lie at or near their edges, and where its own levels pointed to a narrower gap. So a place that symmetry doesn't fix is usually taken from those bands, and is only rough.", "The change that spin–orbit coupling makes to the gap is from HSE06 made self-consistent with it.", "In our tests on five halides of Tl or Pb, HSE06's gap with the coupling was 0.4 to 1.0 eV narrower than the measured one.", "Coordinates of k are in the reciprocal axes of the conventional cell."], "structure": {"cell": {"a": 14.771, "b": 3.819, "c": 10.272, "beta": 133.09}, "sites": [["Pb", "4i", 0.4166, 0, 0.1605], ["Ti", "4i", 0.1214, 0, 0.5469], ["Ti", "4i", 0.16, 0, 0.2255], ["O", "2a", 0, 0, 0], ["O", "4i", 0.0617, 0, 0.6632], ["O", "4i", 0.1202, 0, 0.3527], ["O", "4i", 0.3021, 0, 0.758], ["O", "4i", 0.3517, 0, 0.4293], ["F", "4i", 0.2147, 0, 0.064]], "relaxed_in": "r²SCAN", "starting_structure": "a calculated one from the Materials Project"}, "values": {"band_gap_eV": 3.74, "gap_type": "indirect", "valence_top_at": "zone-boundary point k = (0.5, 0.5, −0.5)", "conduction_bottom_at": "zone-boundary point k = (0, 0, 0.5)", "least_direct_gap_eV": 4.08, "least_direct_gap_at": "near k = (0.29, 0, 0.24)", "band_gap_with_spin_orbit_eV": 3.73, "least_direct_gap_with_spin_orbit_eV": 4.06}, "measured": ["The measured optical gap is 3 eV, at an unstated temperature, by diffuse reflectance spectroscopy, taken here to be of the form with space group C2/m (Wakayama et al., Journal of Physical Chemistry C, 2018).", "A measured optical gap includes the effect of vibrations, which usually narrow it, by as much as 1 eV in the widest gaps. The exciton's binding lowers it too, and only some calculations include that. It can lie above a calculated one where the gap is indirect or forbidden, or where it is read from a Tauc plot, which depends on the kind of transition that is assumed.", "Measured: band gap 3.0 eV (powder, UV-visible diffuse reflectance).", "Measured: optical gap 3.0 eV (at an unstated temperature, by diffuse reflectance spectroscopy)."], "ground_state": {"method": "r²SCAN", "program": "dft", "energy_above_hull_meV_per_atom": 0, "band_gap_eV": 2.73, "band_gap_with_spin_orbit_eV": 2.72, "magnetic_order": "none"}, "run_times": {"this_property": ["HSE06 single point with band energies, 2 runs (17 atoms): 17 s (24 k-points, bands at 1 k-point) and 32 s (60 k-points, bands at 6 k-points) on 16 vCPUs (AMD EPYC).", "HSE06+SOC single point with band energies (17 atoms, 24 k-points, bands at 1 k-point): 2.4 min on 16 vCPUs (AMD EPYC).", "Together these used 51 vCPU-minutes."]}}